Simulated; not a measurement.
{"formula": "Ce2NiO2Se2", "space_group": "P-4m2", "property": "optical response and colour of a metal", "method": {"name": "r²SCAN", "program": "dft", "known_error": "In our tests on 21 metals, its reflectance near 633 nm missed the measured one by 4 percentage points in the median, but by 19 to 28 in copper, TiN and AuAl₂, and in an earlier test by 38 in VN."}, "notes": ["The spectrum is that of independent particles, without local fields or spin–orbit coupling. The free electrons' damping isn't calculated, but taken as 0.1 eV. The transitions between bands are smeared by 0.1 eV, and their lifetimes, which would smooth peaks and dips, are left out.", "A reflectance is a flat surface's at normal incidence, and the colour is that of its mirror reflection in daylight. They and ε are means over polarisations. The film is free-standing and has that mean ε, and the sunlight is AM1.5G. The sphere is far smaller than the wavelength, and a value for a range is a mean over photon energy. The dip is the lowest clear local minimum from 390 to 750 nm, and its place is only rough.", "These are the figures of the magnetic order that is given, and can change much with that order. The plasma energy and colour can be far off if the moments are false. Correlation, which makes the electrons of a narrow f band heavier, is left out, so the real plasma energies are probably lower. r²SCAN misplaces the f levels of Ce, so the transitions from or to them are unreliable.", "The lowest plasmon is taken as the first energy at which ε₁ rises through zero with an ε₂ under 2, or under 5 if that zero is sharp. The strongest peak of energy loss can lie far higher. Over 8 eV ε₁ often grazes zero, so the plasmon can be many eV wide, and another zero could have counted. Its energy hasn't been tested against measurement.", "The remaining notes are on the crystal's structure and ground state.", "r²SCAN leaves the 4f electron of trivalent Ce at the Fermi level, which can make an insulator a metal. A partly filled 4f shell has several states in r²SCAN, and a calculation can end in one that is up to 0.1 eV per atom above the lowest.", "Without a U, r²SCAN can turn an insulating sulfide or selenide with moments into a metal, as r²SCAN did GaV₄S₈ in our tests, though most such metals had no gap in HSE06 either.", "r²SCAN can give a metal moments that are too large, or that the real one lacks, and can choose the wrong order."], "values": {"unscreened_plasma_energy_of_free_electrons_eV": 1.06, "least_unscreened_plasma_energy_over_polarisations_eV": 0.64, "polarisation_of_plasmon_and_onset": "across c", "lowest_plasmon_eV": 15.5, "interband_onset_eV": null, "reflectance_percent": {"450 nm": 19, "550 nm": 20, "633 nm": 27, "650 nm": 29}, "permittivity_at_633_nm": {"ε1": 2.4, "ε2": 5.8}, "dip_in_reflectance": {"wavelength_nm": 520, "reflectance_percent": 18}, "interband_ε2": {"0.5 eV": 29, "0.75 eV": 12, "1 eV": 9.9, "1.25 eV": 9.3, "1.5 eV": 10, "2 eV": 5.5, "3 eV": 2.6, "5 eV": 5.7}, "colour_CIELAB": {"L*": 53, "a*": 8, "b*": 4, "C*": 9}, "sunlight_absorbed_by_an_opaque_piece_percent": 69, "daylight_through_a_10_nm_film_percent": 65, "width_of_hyperbolic_range_eV": 0.0, "absorption_of_a_small_sphere_in_water_um2_per_um3": {"400 to 700 nm": 14, "700 to 1350 nm": 8.8}, "mean_interband_ε2_from_800_to_2500_nm": 13}, "structure": {"cell": {"a": 3.979, "c": 7.854}, "sites": [["Ce", "2g", 0, 0.5, 0.3419], ["Ni", "1a", 0, 0, 0], ["O", "1c", 0.5, 0.5, 0.5], ["O", "1d", 0, 0, 0.5], ["Se", "2g", 0, 0.5, 0.8448]], "relaxed_in": "r²SCAN", "starting_structure": "a guess, made by putting other elements into another crystal's structure, and relaxing or resizing it with learned potentials"}, "ground_state": {"method": "r²SCAN", "program": "dft", "energy_above_hull_meV_per_atom": 0, "magnetic_order": "ferrimagnetic", "kind_of_order_is_decided_in_this_method": false}, "notes_on_the_results": {"notes": ["The free electrons' plasma energy is 1.06 eV (1.2 across c and 0.6 along c). The plasmon is given for light polarised across c, where the crystal conducts best. That polarisation's ε₁ first rises through zero at 0.22 eV, but with an ε₂ of 35 that is too damped to count as a plasmon. The lowest zero that is sharp, or has little loss, is the plasmon at 15.50 eV.", "Up to 8 eV, the mean ε₂ of the transitions between bands has a local peak of 6.3 at 4.3 eV. For light polarised across c, the ε₂ of the transitions between bands is already over 1 at 0.3 eV, the lowest energy that is looked at, so no onset is given. A clear window, in which it stays under 1 just above the plasmon, is looked for only where the plasmon lies under 5 eV.", "At 633 nm, depending on the polarisation, it reflects 29% across c and 24% along c, a contrast of 6 points by the unrounded values.", "Between 0.5 and 5 eV, a small sphere of it in water absorbs with its most prominent peak at 2.10 eV, where its cross-section for each volume is 18 μm² per μm³ and ε is 2.1 + 5.1i for the polarisation that absorbs most. By 5 eV that cross-section has risen further, to 35. The sphere's plasmon needs ε₁ near −3.5 and a small ε₂.", "From 0.58 eV to 0.75 eV, ε₁ is negative for one polarisation and positive for another. But to count as hyperbolic it has to be larger in size than ε₂ in both, and no such range is 0.05 eV wide. Within that stretch it comes nearest at 0.68 eV, where ε is −3.7 + 18i across c and 5.8 + 11i along c."]}, "run_times": {"this_property": ["r²SCAN single point with independent-particle optics (7 atoms, 784 k-points, 67 empty bands, k·p interpolation between the k-points, spin-polarised): 94 min on 4 vCPUs (Intel Xeon)."]}}